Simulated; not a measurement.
{"formula": "AuSb2Te", "space_group": "R-3m", "property": "electric field gradients and quadrupole couplings", "method": {"name": "r²SCAN+rVV10", "program": "dft", "known_error": "These runs use's own PAW data, which differ from the ground state's."}, "notes": ["The gradients are for atoms at rest. Vzz is the tensor's principal value of largest size. A coupling is the size of eQVzz/h, for the isotope's tabulated quadrupole moment Q (Stone, IAEA, INDC(NDS)-0833, 2021).", "Spin–orbit coupling is left out, which can move the gradients at and beside Au, Sb and Te. In our tests it moved some heavy elements' by next to nothing, and Bi's in Bi₂Se₃ by over half."], "caution": "Some of these results are doubtful; see the notes after them.", "values": {"sites": {"Au": {"Vzz_1e21_V_per_m2": 6.34, "asymmetry": 0.0, "Vzz_axis": "along c", "isotope": "197Au", "quadrupole_coupling_size_MHz": 83.9, "highest_NQR_line_MHz": 41.9}, "Sb": {"Vzz_1e21_V_per_m2": 8.14, "asymmetry": 0.0, "isotope": "121Sb", "quadrupole_coupling_size_MHz": 107, "highest_NQR_line_MHz": 32.1}, "Te": {"Vzz_1e21_V_per_m2": 5.56, "asymmetry": 0.0}}}, "structure": {"cell": {"a": 4.167, "c": 20.933}, "sites": [["Au", "3a", 0, 0, 0], ["Sb", "6c", 0, 0, 0.264], ["Te", "3b", 0, 0, 0.5]], "relaxed_in": "r²SCAN+rVV10", "starting_structure": "a calculated one from the Alexandria database"}, "ground_state": {"method": "r²SCAN+rVV10", "program": "dft", "energy_above_hull_meV_per_atom": 60, "magnetic_order": "none"}, "notes_on_the_results": {"notes": ["By Löwdin's projections in the DFT code, Au's d orbitals hold 9.58 electrons, and dxy + dx²−y² − (dxz + dyz)/2 − dz² is −0.02, with z along the axis of Vzz. These counts move charge from anions to cations, so they compare only between sites with like neighbours, and to about 0.03 electron. A positive imbalance makes Vzz more positive, but uneven p orbitals, which aren't counted, often outweigh it.", "The gradient at Au is less sure than the known error says. Those of linear gold(I) were 11 to 38% too small, and those of square-planar gold(III) up to 1.9 mm/s off, most of all where the measured one is near zero.", "At Sb and Te, a coarser mesh of k-points may change the gradient by up to a quarter, or by 0.04 × 10²¹ V/m² where it is small.", "The remaining notes are on the crystal's structure and ground state.", "The crystal's relaxation began in space group C2/m with 4 atoms in the primitive cell, and ended within 0.03 Å of the higher symmetry of space group R-3m."]}, "run_times": {"this_property": ["r²SCAN+rVV10 single point with electric field gradients (4 atoms, 10,800 k-points): 74 s on 4 vCPUs (Intel Xeon).", "r²SCAN+rVV10 single point with electric field gradients on a coarser k-mesh as a check (4 atoms, 4,000 k-points): 84 s on 4 vCPUs (Intel Xeon).", "r²SCAN+rVV10 single point (4 atoms, 2,048 k-points): 28 s on 4 vCPUs (AMD EPYC).", "Together these used 12 vCPU-minutes."]}}